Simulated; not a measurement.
{"material": "amorphous Ti₀.₉Dy₀.₁O₁.₉₅ on GaN", "family": "amorphous insulators on GaN and silicon carbide", "design": {"channel": "GaN", "host": "Ti", "guest": "Dy", "share": 0.1, "nitrogen": 0}, "what": "one periodic stack of amorphous Ti₀.₉Dy₀.₁O₁.₉₅ and GaN(0001), with two interfaces", "formula": "Dy4Ga120Ti33H18N120O81", "method": "Quenched from the melt with the learned potential PET-MAD, and partly relaxed in r²SCAN (our DFT code) with the channel's inner planes held. The barriers use this stack's line-up, HSE06 edges for the channel, and dielectric-dependent PBE0 edges for the vibrating glass. The channel is two mirrored halves, whose backs are capped with hydrogen and face each other across a gap.", "check_against_measurements": {"summary": "Barriers for holes were compared with 18 photoemission values from three groups, mostly of simple oxides on GaN. A change of insulator within one group's values was 0.63 eV off, against 1.03 eV for predicting no change, but among the metal oxides alone it was hardly better than predicting no change. Barriers for electrons failed the same check (1.6 eV off, no better than no change), and oxynitrides, the interface's own dipole and the other properties are unchecked.", "properties": {"barrier for holes": {"bar": "missed, with an error in a change of 0.63 eV, where 0.5 was allowed and predicting no change gives 1.03", "least_change_taken_as_resolved": "0.65 eV"}}, "failed": {"barrier for electrons": "an error in a change of 1.63 eV, against a bar of 0.50 and 1.60 for predicting no change"}}, "known_limit": "Against 12 measured cases on GaN and SiC, ten of this method's conduction edges were within about 0.8 eV, as often high as low. MgO's was about 3 eV too low, and that of an oxide of Al and Ti 1.5 eV too high. So a change in the barrier for electrons between insulators was no better than predicting none. Where our DFT code holds a lanthanide's 4f shell in the core, it uses pslibrary's PAW files with an added f projector. That projector was set by agreement with VASP, so a repeat in VASP isn't wholly independent.", "caveats": ["The learned potential treated Dy as Y. DFT has Dy with its 4f shell in the core, so the edges leave out any 4f levels.", "By our own rule, a cell is partly crystallised if its cations' strongest Bragg peak is over half a perfect crystal's. Glassy ones have 0.15 to 0.4 of it, and some lie between.", "The hybrid's gaps of these glasses can miss those of real films by about 2 eV either way. Silica's is 9.9 eV against a measured 8.9 (Afanas'ev and Stesmans, 2000), and MgO's barriers on GaN are 2.3 eV for holes and 0.1 for electrons, against a measured 1.2 and 2.8 (Supardan and colleagues, 2019)."], "against_photoemission": "This very pair wasn't compared. In the check's TiO₂ on GaN, the insulator's conduction edge over the channel's valence edge is 0.53 eV above one group's measured value, and the barrier for holes is 0.34 eV above one group's measured value. This design may miss by another amount.", "quench_ps": 13.8, "partly_crystallised": false, "strongest_bragg_peak_of_the_cations": 0.305, "barriers_ev": {"electrons": 0.603, "holes": 0.798}, "r2scan_gap_at_one_k_point_ev": 2.374, "largest_force_left_ev_angstrom": 0.055, "structure_from_learned_potential": {"lattice_angstrom": [[9.567, 5.524, 0.0], [-9.567, 5.524, 0.0], [0.0, 0.0, 45.541]], "sites_fractional": [["Ga", 0.9938, 0.5001, 0.6147], ["Ga", 0.1648, 0.8323, 0.6168], ["Ga", 0.9977, 0.0005, 0.6158], ["Ga", 0.1627, 0.3307, 0.6144], ["Ga", 0.3279, 0.666, 0.6158], ["Ga", 0.3322, 0.172, 0.6176], ["Ga", 0.4926, 0.5007, 0.6156], ["Ga", 0.6651, 0.8314, 0.615], ["Ga", 0.4984, 0.9978, 0.6163], ["Ga", 0.6614, 0.339, 0.6165], ["Ga", 0.8311, 0.6699, 0.6164], ["Ga", 0.8295, 0.1654, 0.6165], ["N", 0.1621, 0.6647, 0.6013], ["N", 0.3326, 0.0034, 0.6037], ["N", 0.1656, 0.1663, 0.6015], ["N", 0.3272, 0.4998, 0.6012], ["N", 0.4962, 0.8293, 0.6015], ["N", 0.4956, 0.3353, 0.6016], ["N", 0.6625, 0.6638, 0.6019], ["N", 0.8314, 0.9999, 0.6013], ["N", 0.6635, 0.1712, 0.603], ["N", 0.8281, 0.5021, 0.6014], ["N", 0.9992, 0.834, 0.6024], ["N", 0.9957, 0.3324, 0.6025], ["Ga", 0.1662, 0.6664, 0.5589], ["Ga", 0.3333, 0.0008, 0.56], ["Ga", 0.167, 0.1663, 0.5589], ["Ga", 0.3328, 0.5003, 0.5588], ["Ga", 0.4994, 0.8324, 0.559], ["Ga", 0.4993, 0.3334, 0.5592], ["Ga", 0.6663, 0.6659, 0.5591], ["Ga", 0.8332, 1.0, 0.5589], ["Ga", 0.6662, 0.1675, 0.5597], ["Ga", 0.8322, 0.5002, 0.559], ["Ga", 0.0, 0.8332, 0.5595], ["Ga", 0.9992, 0.3328, 0.5592], ["N", 0.0, 0.5, 0.545], ["N", 0.1667, 0.8333, 0.545], ["N", 0.0, 0.0, 0.545], ["N", 0.1667, 0.3333, 0.545], ["N", 0.3333, 0.6667, 0.545], ["N", 0.3333, 0.1667, 0.545], ["N", 0.5, 0.5, 0.545], ["N", 0.6667, 0.8333, 0.545], ["N", 0.5, 0.0, 0.545], ["N", 0.6667, 0.3333, 0.545], ["N", 0.8333, 0.6667, 0.545], ["N", 0.8333, 0.1667, 0.545], ["Ga", 0.0, 0.5, 0.502], ["Ga", 0.1667, 0.8333, 0.502], ["Ga", 0.0, 0.0, 0.502], ["Ga", 0.1667, 0.3333, 0.502], ["Ga", 0.3333, 0.6667, 0.502], ["Ga", 0.3333, 0.1667, 0.502], ["Ga", 0.5, 0.5, 0.502], ["Ga", 0.6667, 0.8333, 0.502], ["Ga", 0.5, 0.0, 0.502], ["Ga", 0.6667, 0.3333, 0.502], ["Ga", 0.8333, 0.6667, 0.502], ["Ga", 0.8333, 0.1667, 0.502], ["N", 0.1667, 0.6667, 0.488], ["N", 0.3333, 1.0, 0.488], ["N", 0.1667, 0.1667, 0.488], ["N", 0.3333, 0.5, 0.488], ["N", 0.5, 0.8333, 0.488], ["N", 0.5, 0.3333, 0.488], ["N", 0.6667, 0.6667, 0.488], ["N", 0.8333, 1.0, 0.488], ["N", 0.6667, 0.1667, 0.488], ["N", 0.8333, 0.5, 0.488], ["N", 0.0, 0.8333, 0.488], ["N", 1.0, 0.3333, 0.488], ["Ga", 0.1667, 0.6667, 0.445], ["Ga", 0.3333, 1.0, 0.445], ["Ga", 0.1667, 0.1667, 0.445], ["Ga", 0.3333, 0.5, 0.445], ["Ga", 0.5, 0.8333, 0.445], ["Ga", 0.5, 0.3333, 0.445], ["Ga", 0.6667, 0.6667, 0.445], ["Ga", 0.8333, 1.0, 0.445], ["Ga", 0.6667, 0.1667, 0.445], ["Ga", 0.8333, 0.5, 0.445], ["Ga", 0.0, 0.8333, 0.445], ["Ga", 1.0, 0.3333, 0.445], ["N", 0.0, 0.5, 0.431], ["N", 0.1667, 0.8333, 0.431], ["N", 0.0, 0.0, 0.431], ["N", 0.1667, 0.3333, 0.431], ["N", 0.3333, 0.6667, 0.431], ["N", 0.3333, 0.1667, 0.431], ["N", 0.5, 0.5, 0.431], ["N", 0.6667, 0.8333, 0.431], ["N", 0.5, 0.0, 0.431], ["N", 0.6667, 0.3333, 0.431], ["N", 0.8333, 0.6667, 0.431], ["N", 0.8333, 0.1667, 0.431], ["Ga", 0.0, 0.5, 0.388], ["Ga", 0.1667, 0.8333, 0.388], ["Ga", 0.0, 0.0, 0.388], ["Ga", 0.1667, 0.3333, 0.388], ["Ga", 0.3333, 0.6667, 0.388], ["Ga", 0.3333, 0.1667, 0.388], ["Ga", 0.5, 0.5, 0.388], ["Ga", 0.6667, 0.8333, 0.388], ["Ga", 0.5, 0.0, 0.388], ["Ga", 0.6667, 0.3333, 0.388], ["Ga", 0.8333, 0.6667, 0.388], ["Ga", 0.8333, 0.1667, 0.388], ["N", 0.1667, 0.6667, 0.3739], ["N", 0.3333, 1.0, 0.3739], ["N", 0.1667, 0.1667, 0.3739], ["N", 0.3333, 0.5, 0.3739], ["N", 0.5, 0.8333, 0.3739], ["N", 0.5, 0.3333, 0.3739], ["N", 0.6667, 0.6667, 0.3739], ["N", 0.8333, 1.0, 0.3739], ["N", 0.6667, 0.1667, 0.3739], ["N", 0.8333, 0.5, 0.3739], ["N", 0.0, 0.8333, 0.3739], ["N", 1.0, 0.3333, 0.3739], ["H", 0.3333, 1.0, 0.3515], ["H", 0.1667, 0.1667, 0.3515], ["H", 0.3333, 0.5, 0.3515], ["H", 0.5, 0.8333, 0.3515], ["H", 0.6667, 0.6667, 0.3515], ["H", 0.6667, 0.1667, 0.3515], ["H", 0.8333, 0.5, 0.3515], ["H", 0.0, 0.8333, 0.3515], ["H", 1.0, 0.3333, 0.3515], ["Ga", 0.0006, 0.4982, 0.9994], ["Ga", 0.1657, 0.8332, 0.0008], ["Ga", 0.004, 0.0018, 0.0003], ["Ga", 0.168, 0.3352, 0.001], ["Ga", 0.3315, 0.6682, 0.0017], ["Ga", 0.3354, 0.1683, 0.0], ["Ga", 0.5021, 0.5028, 0.9975], ["Ga", 0.6711, 0.8336, 0.0006], ["Ga", 0.4993, 0.0013, 0.0028], ["Ga", 0.6657, 0.3309, 0.0005], ["Ga", 0.8358, 0.669, 0.0008], ["Ga", 0.8311, 0.1624, 0.9974], ["N", 0.1628, 0.6653, 0.015], ["N", 0.3323, 0.0012, 0.0151], ["N", 0.1699, 0.1694, 0.0138], ["N", 0.3371, 0.5029, 0.014], ["N", 0.5024, 0.8338, 0.0138], ["N", 0.5011, 0.3366, 0.0133], ["N", 0.6666, 0.6656, 0.014], ["N", 0.8367, 0.0019, 0.0139], ["N", 0.6687, 0.166, 0.0146], ["N", 0.8333, 0.4991, 0.013], ["N", 0.002, 0.8353, 0.0151], ["N", 0.9966, 0.3289, 0.0135], ["Ga", 0.1656, 0.6664, 0.0573], ["Ga", 0.3326, 0.0002, 0.0575], ["Ga", 0.1671, 0.167, 0.0569], ["Ga", 0.3348, 0.5006, 0.0568], ["Ga", 0.5006, 0.8334, 0.0572], ["Ga", 0.5, 0.3341, 0.0565], ["Ga", 0.6661, 0.6661, 0.0568], ["Ga", 0.8342, 0.0013, 0.0567], ["Ga", 0.6681, 0.1671, 0.0571], ["Ga", 0.8336, 0.5001, 0.0566], ["Ga", 0.0004, 0.8339, 0.0573], ["Ga", 0.999, 0.3325, 0.0565], ["N", 0.0, 0.5, 0.0711], ["N", 0.1667, 0.8333, 0.0711], ["N", 0.0, 0.0, 0.0711], ["N", 0.1667, 0.3333, 0.0711], ["N", 0.3333, 0.6667, 0.0711], ["N", 0.3333, 0.1667, 0.0711], ["N", 0.5, 0.5, 0.0711], ["N", 0.6667, 0.8333, 0.0711], ["N", 0.5, 0.0, 0.0711], ["N", 0.6667, 0.3333, 0.0711], ["N", 0.8333, 0.6667, 0.0711], ["N", 0.8333, 0.1667, 0.0711], ["Ga", 0.0, 0.5, 0.1141], ["Ga", 0.1667, 0.8333, 0.1141], ["Ga", 0.0, 0.0, 0.1141], ["Ga", 0.1667, 0.3333, 0.1141], ["Ga", 0.3333, 0.6667, 0.1141], ["Ga", 0.3333, 0.1667, 0.1141], ["Ga", 0.5, 0.5, 0.1141], ["Ga", 0.6667, 0.8333, 0.1141], ["Ga", 0.5, 0.0, 0.1141], ["Ga", 0.6667, 0.3333, 0.1141], ["Ga", 0.8333, 0.6667, 0.1141], ["Ga", 0.8333, 0.1667, 0.1141], ["N", 0.1667, 0.6667, 0.1281], ["N", 0.3333, 1.0, 0.1281], ["N", 0.1667, 0.1667, 0.1281], ["N", 0.3333, 0.5, 0.1281], ["N", 0.5, 0.8333, 0.1281], ["N", 0.5, 0.3333, 0.1281], ["N", 0.6667, 0.6667, 0.1281], ["N", 0.8333, 1.0, 0.1281], ["N", 0.6667, 0.1667, 0.1281], ["N", 0.8333, 0.5, 0.1281], ["N", 0.0, 0.8333, 0.1281], ["N", 1.0, 0.3333, 0.1281], ["Ga", 0.1667, 0.6667, 0.1711], ["Ga", 0.3333, 1.0, 0.1711], ["Ga", 0.1667, 0.1667, 0.1711], ["Ga", 0.3333, 0.5, 0.1711], ["Ga", 0.5, 0.8333, 0.1711], ["Ga", 0.5, 0.3333, 0.1711], ["Ga", 0.6667, 0.6667, 0.1711], ["Ga", 0.8333, 1.0, 0.1711], ["Ga", 0.6667, 0.1667, 0.1711], ["Ga", 0.8333, 0.5, 0.1711], ["Ga", 0.0, 0.8333, 0.1711], ["Ga", 1.0, 0.3333, 0.1711], ["N", 0.0, 0.5, 0.1851], ["N", 0.1667, 0.8333, 0.1851], ["N", 0.0, 0.0, 0.1851], ["N", 0.1667, 0.3333, 0.1851], ["N", 0.3333, 0.6667, 0.1851], ["N", 0.3333, 0.1667, 0.1851], ["N", 0.5, 0.5, 0.1851], ["N", 0.6667, 0.8333, 0.1851], ["N", 0.5, 0.0, 0.1851], ["N", 0.6667, 0.3333, 0.1851], ["N", 0.8333, 0.6667, 0.1851], ["N", 0.8333, 0.1667, 0.1851], ["Ga", 0.0, 0.5, 0.2281], ["Ga", 0.1667, 0.8333, 0.2281], ["Ga", 0.0, 0.0, 0.2281], ["Ga", 0.1667, 0.3333, 0.2281], ["Ga", 0.3333, 0.6667, 0.2281], ["Ga", 0.3333, 0.1667, 0.2281], ["Ga", 0.5, 0.5, 0.2281], ["Ga", 0.6667, 0.8333, 0.2281], ["Ga", 0.5, 0.0, 0.2281], ["Ga", 0.6667, 0.3333, 0.2281], ["Ga", 0.8333, 0.6667, 0.2281], ["Ga", 0.8333, 0.1667, 0.2281], ["N", 0.1667, 0.6667, 0.2422], ["N", 0.3333, 1.0, 0.2422], ["N", 0.1667, 0.1667, 0.2422], ["N", 0.3333, 0.5, 0.2422], ["N", 0.5, 0.8333, 0.2422], ["N", 0.5, 0.3333, 0.2422], ["N", 0.6667, 0.6667, 0.2422], ["N", 0.8333, 1.0, 0.2422], ["N", 0.6667, 0.1667, 0.2422], ["N", 0.8333, 0.5, 0.2422], ["N", 0.0, 0.8333, 0.2422], ["N", 1.0, 0.3333, 0.2422], ["H", 0.3333, 1.0, 0.2646], ["H", 0.1667, 0.1667, 0.2646], ["H", 0.3333, 0.5, 0.2646], ["H", 0.5, 0.8333, 0.2646], ["H", 0.6667, 0.6667, 0.2646], ["H", 0.6667, 0.1667, 0.2646], ["H", 0.8333, 0.5, 0.2646], ["H", 0.0, 0.8333, 0.2646], ["H", 1.0, 0.3333, 0.2646], ["O", 0.4963, 0.906, 0.8655], ["Ti", 0.1303, 0.1453, 0.6814], ["Ti", 0.3044, 0.0727, 0.7354], ["Ti", 0.3408, 0.2923, 0.8058], ["Ti", 0.6718, 0.9905, 0.6742], ["O", 0.1821, 0.8063, 0.6553], ["O", 0.7708, 0.217, 0.8616], ["O", 0.2986, 0.6732, 0.9618], ["O", 0.4824, 0.2634, 0.815], ["O", 0.5842, 0.0837, 0.8071], ["O", 0.1626, 0.3192, 0.6559], ["Ti", 0.632, 0.2265, 0.7221], ["O", 0.3663, 0.3694, 0.8433], ["O", 0.9928, 0.496, 0.8492], ["Ti", 0.3544, 0.4688, 0.7462], ["Dy", 0.2322, 0.3583, 0.8815], ["Ti", 0.7421, 0.1474, 0.783], ["O", 0.8506, 0.1328, 0.8115], ["O", 0.5223, 0.9641, 0.6544], ["Ti", 0.8105, 0.6648, 0.8273], ["O", 0.2655, 0.5874, 0.8648], ["O", 0.0191, 0.003, 0.9596], ["O", 0.1324, 0.9014, 0.7527], ["O", 0.4903, 0.8419, 0.9228], ["O", 0.4174, 0.4392, 0.7808], ["Ti", 0.1842, 0.6936, 0.6831], ["O", 0.6785, 0.8684, 0.7077], ["O", 0.6504, 0.2925, 0.9604], ["O", 0.4829, 0.0033, 0.9617], ["O", 0.1479, 0.4914, 0.701], ["O", 0.1845, 0.1677, 0.907], ["Ti", 0.5134, 0.3466, 0.8598], ["O", 0.6811, 0.9803, 0.7647], ["Ti", 0.9148, 0.3147, 0.8362], ["O", 0.6331, 0.1179, 0.913], ["O", 0.9738, 0.0074, 0.7833], ["O", 0.4776, 0.2397, 0.7119], ["O", 0.8603, 0.3531, 0.8005], ["O", 0.6856, 0.8305, 0.6553], ["O", 0.7542, 0.5256, 0.7996], ["Ti", 0.3154, 0.8441, 0.937], ["O", 0.1857, 0.8473, 0.9606], ["Ti", 0.4889, 0.3704, 0.679], ["Ti", 0.591, 0.0938, 0.8728], ["Ti", 0.4444, 0.0995, 0.7918], ["O", 0.4408, 0.0333, 0.7507], ["O", 0.2848, 0.9641, 0.8049], ["O", 0.8025, 0.141, 0.9565], ["Ti", 0.0316, 0.3829, 0.7357], ["O", 0.1693, 0.1235, 0.8182], ["O", 0.7286, 0.672, 0.9114], ["O", 0.8591, 0.7042, 0.9616], ["Ti", 0.184, 0.5041, 0.9424], ["O", 0.3019, 0.8028, 0.709], ["O", 0.8542, 0.626, 0.751], ["O", 0.8284, 0.6756, 0.6575], ["Ti", 0.4951, 0.1525, 0.9406], ["O", 0.423, 0.6458, 0.7418], ["O", 0.2327, 0.7184, 0.9061], ["O", 0.1713, 0.3839, 0.7561], ["O", 0.8974, 0.9773, 0.8541], ["Ti", 0.8707, 0.8383, 0.9387], ["O", 0.0597, 0.2735, 0.8437], ["Dy", 0.4973, 0.8662, 0.735], ["Ti", 0.9849, 0.7547, 0.7307], ["O", 0.646, 0.3838, 0.6566], ["O", 0.0245, 0.1647, 0.7081], ["O", 0.455, 0.4979, 0.6559], ["O", 0.8124, 0.1338, 0.6561], ["O", 0.3467, 0.3958, 0.7057], ["O", 0.008, 0.4761, 0.959], ["O", 0.8765, 0.2187, 0.7481], ["Ti", 0.5186, 0.5573, 0.919], ["O", 0.0152, 0.8821, 0.9137], ["O", 0.9843, 0.7957, 0.8101], ["O", 0.628, 0.0722, 0.7074], ["O", 0.3361, 0.0085, 0.9174], ["O", 0.9465, 0.5593, 0.9039], ["O", 0.0695, 0.4094, 0.9051], ["Ti", 0.821, 0.4585, 0.773], ["O", 0.4855, 0.1739, 0.8678], ["O", 0.7776, 0.3782, 0.7062], ["O", 0.2957, 0.6316, 0.6565], ["O", 0.5176, 0.5198, 0.957], ["Ti", 0.4175, 0.739, 0.8856], ["O", 0.5588, 0.6999, 0.8829], ["Ti", 0.2751, 0.4737, 0.6771], ["O", 0.9495, 0.4938, 0.6543], ["Ti", 0.8348, 0.5186, 0.6773], ["O", 0.0014, 0.6547, 0.7], ["O", 0.8765, 0.7265, 0.8662], ["O", 0.1853, 0.3674, 0.961], ["Ti", 0.0991, 0.5626, 0.8821], ["O", 0.348, 0.164, 0.9589], ["Ti", 0.7355, 0.7426, 0.6872], ["Ti", 0.7653, 0.8097, 0.8724], ["O", 0.4591, 0.4038, 0.895], ["O", 0.7793, 0.937, 0.9077], ["O", 0.3432, 0.5432, 0.9156], ["Ti", 0.6792, 0.9708, 0.934], ["O", 0.7036, 0.7394, 0.8337], ["O", 0.7039, 0.8531, 0.9603], ["O", 0.3113, 0.1676, 0.7681], ["O", 0.3499, 0.2214, 0.6577], ["Dy", 0.8343, 0.3358, 0.9281], ["Ti", 0.9844, 0.0914, 0.8247], ["Ti", 0.1701, 0.0365, 0.9296], ["O", 0.6919, 0.4867, 0.8543], ["Dy", 0.8739, 0.0128, 0.7403], ["O", 0.0228, 0.0186, 0.6554], ["Ti", 0.1112, 0.9512, 0.7929], ["Ti", 0.7888, 0.5545, 0.8926], ["O", 0.6468, 0.5639, 0.698], ["O", 0.8914, 0.8353, 0.7132], ["O", 0.2019, 0.0554, 0.7039], ["O", 0.6694, 0.2769, 0.7621], ["O", 0.6797, 0.3852, 0.9071], ["O", 0.9963, 0.5019, 0.754]]}, "structure_after_r2scan": {"lattice_angstrom": [[9.567, 5.524, 0.0], [-9.567, 5.524, 0.0], [0.0, 0.0, 45.541]], "sites_fractional": [["Ga", 0.9943, 0.4988, 0.6145], ["Ga", 0.1653, 0.8313, 0.6171], ["Ga", 0.9983, 0.0002, 0.6162], ["Ga", 0.1627, 0.3297, 0.6143], ["Ga", 0.3285, 0.6651, 0.6156], ["Ga", 0.3324, 0.1707, 0.6174], ["Ga", 0.4932, 0.5001, 0.6154], ["Ga", 0.6655, 0.8303, 0.6151], ["Ga", 0.4991, 0.9969, 0.6166], ["Ga", 0.6615, 0.338, 0.6166], ["Ga", 0.8315, 0.6686, 0.6167], ["Ga", 0.8297, 0.1642, 0.6166], ["N", 0.1627, 0.6642, 0.6014], ["N", 0.3331, 0.0023, 0.6039], ["N", 0.1658, 0.1654, 0.6016], ["N", 0.3273, 0.4988, 0.6012], ["N", 0.4969, 0.8289, 0.6016], ["N", 0.4959, 0.3346, 0.6017], ["N", 0.6635, 0.6632, 0.602], ["N", 0.8318, 0.9991, 0.6015], ["N", 0.664, 0.1702, 0.6032], ["N", 0.8285, 0.5012, 0.6016], ["N", 0.9994, 0.8334, 0.6028], ["N", 0.9958, 0.3313, 0.6024], ["Ga", 0.1665, 0.6666, 0.5589], ["Ga", 0.3334, 0.0007, 0.5601], ["Ga", 0.167, 0.1662, 0.559], ["Ga", 0.3328, 0.5002, 0.5587], ["Ga", 0.4996, 0.8326, 0.559], ["Ga", 0.4994, 0.3333, 0.5592], ["Ga", 0.6665, 0.6661, 0.5591], ["Ga", 0.8336, 0.0, 0.5591], ["Ga", 0.6664, 0.1675, 0.5598], ["Ga", 0.8321, 0.5003, 0.559], ["Ga", 0.0, 0.8333, 0.5597], ["Ga", 0.9992, 0.3328, 0.5591], ["N", 0.0, 0.5, 0.545], ["N", 0.1667, 0.8333, 0.545], ["N", 0.0, 0.0, 0.545], ["N", 0.1667, 0.3333, 0.545], ["N", 0.3333, 0.6667, 0.545], ["N", 0.3333, 0.1667, 0.545], ["N", 0.5, 0.5, 0.545], ["N", 0.6667, 0.8333, 0.545], ["N", 0.5, 0.0, 0.545], ["N", 0.6667, 0.3333, 0.545], ["N", 0.8333, 0.6667, 0.545], ["N", 0.8333, 0.1667, 0.545], ["Ga", 0.0, 0.5, 0.502], ["Ga", 0.1667, 0.8333, 0.502], ["Ga", 0.0, 0.0, 0.502], ["Ga", 0.1667, 0.3333, 0.502], ["Ga", 0.3333, 0.6667, 0.502], ["Ga", 0.3333, 0.1667, 0.502], ["Ga", 0.5, 0.5, 0.502], ["Ga", 0.6667, 0.8333, 0.502], ["Ga", 0.5, 0.0, 0.502], ["Ga", 0.6667, 0.3333, 0.502], ["Ga", 0.8333, 0.6667, 0.502], ["Ga", 0.8333, 0.1667, 0.502], ["N", 0.1667, 0.6667, 0.488], ["N", 0.3333, 1.0, 0.488], ["N", 0.1667, 0.1667, 0.488], ["N", 0.3333, 0.5, 0.488], ["N", 0.5, 0.8333, 0.488], ["N", 0.5, 0.3333, 0.488], ["N", 0.6667, 0.6667, 0.488], ["N", 0.8333, 1.0, 0.488], ["N", 0.6667, 0.1667, 0.488], ["N", 0.8333, 0.5, 0.488], ["N", 0.0, 0.8333, 0.488], ["N", 1.0, 0.3333, 0.488], ["Ga", 0.1667, 0.6667, 0.445], ["Ga", 0.3333, 1.0, 0.445], ["Ga", 0.1667, 0.1667, 0.445], ["Ga", 0.3333, 0.5, 0.445], ["Ga", 0.5, 0.8333, 0.445], ["Ga", 0.5, 0.3333, 0.445], ["Ga", 0.6667, 0.6667, 0.445], ["Ga", 0.8333, 1.0, 0.445], ["Ga", 0.6667, 0.1667, 0.445], ["Ga", 0.8333, 0.5, 0.445], ["Ga", 0.0, 0.8333, 0.445], ["Ga", 1.0, 0.3333, 0.445], ["N", 0.0, 0.5, 0.431], ["N", 0.1667, 0.8333, 0.431], ["N", 0.0, 0.0, 0.431], ["N", 0.1667, 0.3333, 0.431], ["N", 0.3333, 0.6667, 0.431], ["N", 0.3333, 0.1667, 0.431], ["N", 0.5, 0.5, 0.431], ["N", 0.6667, 0.8333, 0.431], ["N", 0.5, 0.0, 0.431], ["N", 0.6667, 0.3333, 0.431], ["N", 0.8333, 0.6667, 0.431], ["N", 0.8333, 0.1667, 0.431], ["Ga", 0.0, 0.5, 0.388], ["Ga", 0.1667, 0.8333, 0.388], ["Ga", 0.0, 0.0, 0.388], ["Ga", 0.1667, 0.3333, 0.388], ["Ga", 0.3333, 0.6667, 0.388], ["Ga", 0.3333, 0.1667, 0.388], ["Ga", 0.5, 0.5, 0.388], ["Ga", 0.6667, 0.8333, 0.388], ["Ga", 0.5, 0.0, 0.388], ["Ga", 0.6667, 0.3333, 0.388], ["Ga", 0.8333, 0.6667, 0.388], ["Ga", 0.8333, 0.1667, 0.388], ["N", 0.1667, 0.6667, 0.3739], ["N", 0.3333, 1.0, 0.3739], ["N", 0.1667, 0.1667, 0.3739], ["N", 0.3333, 0.5, 0.3739], ["N", 0.5, 0.8333, 0.3739], ["N", 0.5, 0.3333, 0.3739], ["N", 0.6667, 0.6667, 0.3739], ["N", 0.8333, 1.0, 0.3739], ["N", 0.6667, 0.1667, 0.3739], ["N", 0.8333, 0.5, 0.3739], ["N", 0.0, 0.8333, 0.3739], ["N", 1.0, 0.3333, 0.3739], ["H", 0.3333, 1.0, 0.3515], ["H", 0.1667, 0.1667, 0.3515], ["H", 0.3333, 0.5, 0.3515], ["H", 0.5, 0.8333, 0.3515], ["H", 0.6667, 0.6667, 0.3515], ["H", 0.6667, 0.1667, 0.3515], ["H", 0.8333, 0.5, 0.3515], ["H", 0.0, 0.8333, 0.3515], ["H", 1.0, 0.3333, 0.3515], ["Ga", 0.0032, 0.4983, 0.999], ["Ga", 0.1684, 0.8339, 0.0007], ["Ga", 0.0065, 0.0022, 0.0001], ["Ga", 0.1703, 0.3357, 0.0009], ["Ga", 0.3336, 0.6684, 0.0014], ["Ga", 0.3382, 0.1688, 0.9999], ["Ga", 0.5047, 0.5034, 0.9973], ["Ga", 0.6732, 0.8341, 0.0006], ["Ga", 0.5015, 0.002, 0.0025], ["Ga", 0.6685, 0.3309, 0.0006], ["Ga", 0.8381, 0.67, 0.0008], ["Ga", 0.8333, 0.1625, 0.9975], ["N", 0.1651, 0.6655, 0.0148], ["N", 0.3349, 0.0019, 0.0151], ["N", 0.1725, 0.1699, 0.0136], ["N", 0.3395, 0.5036, 0.0139], ["N", 0.5041, 0.8343, 0.0137], ["N", 0.5038, 0.3372, 0.0132], ["N", 0.6687, 0.6662, 0.014], ["N", 0.8394, 0.0022, 0.0139], ["N", 0.671, 0.1658, 0.0147], ["N", 0.8362, 0.4999, 0.0128], ["N", 0.0048, 0.8363, 0.015], ["N", 0.999, 0.3292, 0.0135], ["Ga", 0.1657, 0.6663, 0.0572], ["Ga", 0.3331, 0.0003, 0.0574], ["Ga", 0.1674, 0.1669, 0.0568], ["Ga", 0.3349, 0.5005, 0.0567], ["Ga", 0.5007, 0.8333, 0.057], ["Ga", 0.5004, 0.3344, 0.0564], ["Ga", 0.6663, 0.666, 0.0567], ["Ga", 0.8346, 0.0012, 0.0567], ["Ga", 0.6681, 0.1668, 0.0572], ["Ga", 0.8342, 0.5001, 0.0564], ["Ga", 0.0008, 0.834, 0.0572], ["Ga", 0.9991, 0.3322, 0.0564], ["N", 0.0, 0.5, 0.0711], ["N", 0.1667, 0.8333, 0.0711], ["N", 0.0, 0.0, 0.0711], ["N", 0.1667, 0.3333, 0.0711], ["N", 0.3333, 0.6667, 0.0711], ["N", 0.3333, 0.1667, 0.0711], ["N", 0.5, 0.5, 0.0711], ["N", 0.6667, 0.8333, 0.0711], ["N", 0.5, 0.0, 0.0711], ["N", 0.6667, 0.3333, 0.0711], ["N", 0.8333, 0.6667, 0.0711], ["N", 0.8333, 0.1667, 0.0711], ["Ga", 0.0, 0.5, 0.1141], ["Ga", 0.1667, 0.8333, 0.1141], ["Ga", 0.0, 0.0, 0.1141], ["Ga", 0.1667, 0.3333, 0.1141], ["Ga", 0.3333, 0.6667, 0.1141], ["Ga", 0.3333, 0.1667, 0.1141], ["Ga", 0.5, 0.5, 0.1141], ["Ga", 0.6667, 0.8333, 0.1141], ["Ga", 0.5, 0.0, 0.1141], ["Ga", 0.6667, 0.3333, 0.1141], ["Ga", 0.8333, 0.6667, 0.1141], ["Ga", 0.8333, 0.1667, 0.1141], ["N", 0.1667, 0.6667, 0.1281], ["N", 0.3333, 1.0, 0.1281], ["N", 0.1667, 0.1667, 0.1281], ["N", 0.3333, 0.5, 0.1281], ["N", 0.5, 0.8333, 0.1281], ["N", 0.5, 0.3333, 0.1281], ["N", 0.6667, 0.6667, 0.1281], ["N", 0.8333, 1.0, 0.1281], ["N", 0.6667, 0.1667, 0.1281], ["N", 0.8333, 0.5, 0.1281], ["N", 0.0, 0.8333, 0.1281], ["N", 1.0, 0.3333, 0.1281], ["Ga", 0.1667, 0.6667, 0.1711], ["Ga", 0.3333, 1.0, 0.1711], ["Ga", 0.1667, 0.1667, 0.1711], ["Ga", 0.3333, 0.5, 0.1711], ["Ga", 0.5, 0.8333, 0.1711], ["Ga", 0.5, 0.3333, 0.1711], ["Ga", 0.6667, 0.6667, 0.1711], ["Ga", 0.8333, 1.0, 0.1711], ["Ga", 0.6667, 0.1667, 0.1711], ["Ga", 0.8333, 0.5, 0.1711], ["Ga", 0.0, 0.8333, 0.1711], ["Ga", 1.0, 0.3333, 0.1711], ["N", 0.0, 0.5, 0.1851], ["N", 0.1667, 0.8333, 0.1851], ["N", 0.0, 0.0, 0.1851], ["N", 0.1667, 0.3333, 0.1851], ["N", 0.3333, 0.6667, 0.1851], ["N", 0.3333, 0.1667, 0.1851], ["N", 0.5, 0.5, 0.1851], ["N", 0.6667, 0.8333, 0.1851], ["N", 0.5, 0.0, 0.1851], ["N", 0.6667, 0.3333, 0.1851], ["N", 0.8333, 0.6667, 0.1851], ["N", 0.8333, 0.1667, 0.1851], ["Ga", 0.0, 0.5, 0.2281], ["Ga", 0.1667, 0.8333, 0.2281], ["Ga", 0.0, 0.0, 0.2281], ["Ga", 0.1667, 0.3333, 0.2281], ["Ga", 0.3333, 0.6667, 0.2281], ["Ga", 0.3333, 0.1667, 0.2281], ["Ga", 0.5, 0.5, 0.2281], ["Ga", 0.6667, 0.8333, 0.2281], ["Ga", 0.5, 0.0, 0.2281], ["Ga", 0.6667, 0.3333, 0.2281], ["Ga", 0.8333, 0.6667, 0.2281], ["Ga", 0.8333, 0.1667, 0.2281], ["N", 0.1667, 0.6667, 0.2422], ["N", 0.3333, 1.0, 0.2422], ["N", 0.1667, 0.1667, 0.2422], ["N", 0.3333, 0.5, 0.2422], ["N", 0.5, 0.8333, 0.2422], ["N", 0.5, 0.3333, 0.2422], ["N", 0.6667, 0.6667, 0.2422], ["N", 0.8333, 1.0, 0.2422], ["N", 0.6667, 0.1667, 0.2422], ["N", 0.8333, 0.5, 0.2422], ["N", 0.0, 0.8333, 0.2422], ["N", 1.0, 0.3333, 0.2422], ["H", 0.3333, 1.0, 0.2646], ["H", 0.1667, 0.1667, 0.2646], ["H", 0.3333, 0.5, 0.2646], ["H", 0.5, 0.8333, 0.2646], ["H", 0.6667, 0.6667, 0.2646], ["H", 0.6667, 0.1667, 0.2646], ["H", 0.8333, 0.5, 0.2646], ["H", 0.0, 0.8333, 0.2646], ["H", 1.0, 0.3333, 0.2646], ["O", 0.5052, 0.9082, 0.8659], ["Ti", 0.1333, 0.1482, 0.6815], ["Ti", 0.3078, 0.0681, 0.7346], ["Ti", 0.3467, 0.2941, 0.804], ["Ti", 0.6743, 0.9894, 0.674], ["O", 0.1825, 0.8054, 0.6557], ["O", 0.7826, 0.2215, 0.8632], ["O", 0.3019, 0.6728, 0.9615], ["O", 0.4856, 0.2625, 0.8142], ["O", 0.5913, 0.0853, 0.8076], ["O", 0.1643, 0.3199, 0.6558], ["Ti", 0.6352, 0.2246, 0.7222], ["O", 0.3705, 0.3722, 0.8413], ["O", 0.0021, 0.4943, 0.8485], ["Ti", 0.3606, 0.4655, 0.7447], ["Dy", 0.2401, 0.3608, 0.8805], ["Ti", 0.7491, 0.1413, 0.7834], ["O", 0.8509, 0.1221, 0.813], ["O", 0.5244, 0.9655, 0.6549], ["Ti", 0.8251, 0.6625, 0.8275], ["O", 0.274, 0.5883, 0.8648], ["O", 0.024, 0.0034, 0.9594], ["O", 0.1377, 0.8954, 0.7525], ["O", 0.4954, 0.8409, 0.9228], ["O", 0.4322, 0.4387, 0.7783], ["Ti", 0.1887, 0.6933, 0.683], ["O", 0.6822, 0.8672, 0.708], ["O", 0.656, 0.2898, 0.9608], ["O", 0.4878, 0.0037, 0.9615], ["O", 0.1559, 0.4911, 0.7011], ["O", 0.1938, 0.1716, 0.9071], ["Ti", 0.5161, 0.3449, 0.8577], ["O", 0.6852, 0.9731, 0.765], ["Ti", 0.9227, 0.3122, 0.8361], ["O", 0.6378, 0.1158, 0.9129], ["O", 0.9801, 0.0052, 0.7829], ["O", 0.4796, 0.2351, 0.7116], ["O", 0.871, 0.345, 0.7998], ["O", 0.6854, 0.8284, 0.6554], ["O", 0.7746, 0.5199, 0.8009], ["Ti", 0.3209, 0.845, 0.9368], ["O", 0.1912, 0.8477, 0.9607], ["Ti", 0.4895, 0.3656, 0.6787], ["Ti", 0.5996, 0.0963, 0.8726], ["Ti", 0.4516, 0.0981, 0.7913], ["O", 0.4455, 0.03, 0.7507], ["O", 0.2927, 0.9653, 0.805], ["O", 0.8072, 0.1404, 0.9566], ["Ti", 0.0392, 0.3708, 0.7349], ["O", 0.1771, 0.1239, 0.8172], ["O", 0.7339, 0.6699, 0.9112], ["O", 0.8613, 0.7067, 0.9617], ["Ti", 0.1893, 0.5029, 0.942], ["O", 0.3048, 0.8042, 0.7091], ["O", 0.8606, 0.6196, 0.751], ["O", 0.8288, 0.6694, 0.6579], ["Ti", 0.5018, 0.1554, 0.9403], ["O", 0.4245, 0.6415, 0.7395], ["O", 0.2376, 0.7203, 0.9057], ["O", 0.1788, 0.3771, 0.7564], ["O", 0.9088, 0.9738, 0.8545], ["Ti", 0.8765, 0.8414, 0.9385], ["O", 0.0664, 0.2703, 0.8436], ["Dy", 0.503, 0.8646, 0.7348], ["Ti", 0.9884, 0.7512, 0.7303], ["O", 0.6475, 0.3811, 0.6568], ["O", 0.0282, 0.171, 0.7084], ["O", 0.457, 0.4951, 0.6556], ["O", 0.8152, 0.1332, 0.6563], ["O", 0.3462, 0.3878, 0.7047], ["O", 0.0123, 0.474, 0.9587], ["O", 0.8833, 0.2112, 0.7495], ["Ti", 0.5249, 0.5555, 0.9184], ["O", 0.0218, 0.8836, 0.9137], ["O", 0.995, 0.7972, 0.8105], ["O", 0.6342, 0.0707, 0.708], ["O", 0.3412, 0.0092, 0.9174], ["O", 0.949, 0.5529, 0.9032], ["O", 0.0786, 0.4116, 0.9049], ["Ti", 0.8321, 0.4527, 0.7722], ["O", 0.4936, 0.176, 0.8679], ["O", 0.779, 0.3778, 0.7065], ["O", 0.2996, 0.6329, 0.6564], ["O", 0.5215, 0.5177, 0.9566], ["Ti", 0.4252, 0.7394, 0.8855], ["O", 0.5669, 0.7013, 0.8827], ["Ti", 0.2803, 0.4745, 0.6765], ["O", 0.9545, 0.4892, 0.6544], ["Ti", 0.8406, 0.5154, 0.6769], ["O", 0.0044, 0.6494, 0.6999], ["O", 0.8844, 0.722, 0.8664], ["O", 0.1908, 0.3674, 0.961], ["Ti", 0.1068, 0.5643, 0.8815], ["O", 0.355, 0.1651, 0.959], ["Ti", 0.7353, 0.7393, 0.6873], ["Ti", 0.7739, 0.8065, 0.8716], ["O", 0.4648, 0.4048, 0.8933], ["O", 0.7879, 0.9362, 0.9084], ["O", 0.351, 0.5447, 0.9154], ["Ti", 0.6848, 0.9702, 0.9338], ["O", 0.7146, 0.7346, 0.8334], ["O", 0.7067, 0.853, 0.9605], ["O", 0.3131, 0.1627, 0.7671], ["O", 0.3484, 0.2179, 0.6577], ["Dy", 0.8409, 0.332, 0.9274], ["Ti", 0.9912, 0.088, 0.8244], ["Ti", 0.1768, 0.0374, 0.9291], ["O", 0.6963, 0.4805, 0.8548], ["Dy", 0.8761, 0.0076, 0.7399], ["O", 0.0226, 0.0198, 0.656], ["Ti", 0.1187, 0.9512, 0.792], ["Ti", 0.7898, 0.5481, 0.8931], ["O", 0.642, 0.5631, 0.6985], ["O", 0.8924, 0.8292, 0.7133], ["O", 0.199, 0.0552, 0.7045], ["O", 0.6755, 0.2726, 0.7621], ["O", 0.683, 0.3826, 0.9095], ["O", 0.0027, 0.4904, 0.7528]]}, "definitions": "The barrier for holes is the channel's valence edge less the insulator's, and that for electrons is the insulator's conduction edge less the channel's. By our own rule, the glass's valence edge passes over one filled level for every 20 anions, which in oxides usually puts it 0.2 to 0.7 eV under the highest, and with nitrogen can put it further. Its conduction edge passes over up to as many empty levels that are spread over fewer than ten atoms.", "run_times": ["r²SCAN and HSE06 on the channel's crystal in our DFT code (4 atoms): 11 s on 16 vCPUs (Intel Xeon).", "melt, quench and vibrations of the glass with PET-MAD, 6 runs (106 atoms): 1,213 to 2,264 s each on 4 vCPUs (AMD EPYC, Intel Xeon).", "r²SCAN relaxation of the glass in our DFT code, 6 runs (106 atoms): 212 to 437 s each on 16 vCPUs (AMD EPYC, Intel Xeon).", "levels of the glass in our DFT code, once with HSE06 and twice with dielectric-dependent PBE0, 6 runs (106 atoms): 451 to 888 s each on 16 vCPUs (AMD EPYC, Intel Xeon).", "melt and quench of the insulator on the channel with PET-MAD, 10 runs (286 atoms): 1,099 to 1,858 s each on 16 vCPUs (AMD EPYC).", "r²SCAN relaxation of the stack in our DFT code, 10 runs (376 atoms): 395 to 1,068 s each on 16 vCPUs (AMD EPYC, Intel Xeon)."]}